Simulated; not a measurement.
{"formula": "ZnScCrO4", "space_group": "Imma", "property": "refractive index and optical absorption", "method": {"name": "r²SCAN+U by independent particles, moved to HSE06's gap, without excitons, local fields, phonons or spin–orbit coupling", "program": "dft", "known_error": "We have no test on magnets, and in our tests on 54 other crystals with direct gaps over 1.2 eV, it missed the refractive index measured below the gap by 3% on average."}, "notes": ["In a magnet one shift for all transitions is crude, and those within an ion's own shell, which colour many such crystals, are missing.", "The onsets share the error of HSE06's gap. In our tests on 44 magnetic insulators of 3d metals, HSE06 missed the measured gap, mostly an edge of absorption, by 0.7 eV on average, and was usually too wide.", "The remaining notes are on the crystal's structure and ground state.", "In our tests on oxides, the gap in r²SCAN with a U missed measured ones by 0.5 eV on average, and was about as often too wide as too narrow.", "r²SCAN+U can choose the wrong magnetic order, or give one to a crystal that really has none."], "values": {"refractive_index_at_long_wavelengths": 2.0, "electronic_permittivity": 4.02, "refractive_index_at_589_nm": 2.04, "refractive_index_at_589_nm_by_polarisation": {"along a": 2.05, "along b": 2.05, "along c": 2.04}, "birefringence_at_long_wavelengths": 0.009, "birefringence_at_589_nm": 0.01, "abbe_number": 37, "onset_of_direct_absorption_at_1_per_μm_eV": 5.03, "onset_above_band_gap_eV": 0.4, "onset_of_direct_absorption_at_10_per_μm_eV": 5.44, "direct_absorption_at_589_nm_per_μm": 0, "efficiency_of_an_ideal_solar_cell_0.5_μm_thick_by_direct_absorption_percent": 0.0}, "structure": {"cell": {"a": 5.943, "b": 6.125, "c": 8.505}, "sites": [["Zn", "4e", 0, 0.25, 0.6229], ["Sc", "4a", 0, 0, 0], ["Cr", "4c", 0.25, 0.25, 0.25], ["O", "8h", 0, 0.0257, 0.2467], ["O", "8i", 0.2356, 0.25, 0.0149]], "relaxed_in": "r²SCAN+U (U = 1 eV on Cr)", "starting_structure": "a calculated one from the Alexandria database"}, "ground_state": {"method": "r²SCAN+U", "program": "dft", "energy_above_hull_meV_per_atom": 35, "magnetic_order": "antiferromagnetic"}, "notes_on_the_results": {"notes": ["Every transition is moved up by 1.49 eV, which makes the least direct gap 4.76 eV, as in HSE06. The band gap in HSE06 is 4.63 eV, and without phonons nothing is absorbed between the two.", "The transition across r²SCAN+U's least direct gap is forbidden or nearly so: its Kane energy 2|p|²/m is under 0.01 eV. The first transition at that point whose mean Kane energy is 1 eV or more lies 1.01 eV higher.", "Some polarisation reaches 1 per μm at 4.96 eV, and at 5.05 eV all of them do, a spread of 0.09 eV. By axis, it is first reached at 5.05 eV along a, 5.04 eV along b and 4.96 eV along c.", "Up to 12 eV, the mean ε₂, smoothed, has peaks of 6.3 at 7.5 eV and 4.8 at 10.8 eV."]}, "run_times": {"this_property": ["HSE06 single point with band energies (28 atoms, 24 k-points, bands at 7 k-points, spin-polarised): 1.8 min on 16 vCPUs (AMD EPYC).", "r²SCAN+U single point with independent-particle optics, 2 runs (28 atoms, 144 k-points, spin-polarised): 54 s (1 k-point for the optics, 81 empty bands) and 19 min (113 empty bands) on 16 vCPUs (AMD EPYC).", "Together these used 5.9 vCPU-hours."]}}